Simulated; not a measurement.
{"formula": "In4I4Br", "space_group": "C2/m", "property": "orbital make-up of the electronic states", "method": {"name": "r²SCAN+rVV10, with Löwdin's projections of the states", "program": "our DFT code", "known_error": "In our tests on 61 crystals, our DFT code and VASP agreed within 0.05 eV on a centre and 1 point on a share nine times in ten, but another choice of orbitals often changes a share by 10 to 60% of itself, and typically moves a centre by 0.1 eV, or by 0.3 for an early metal's d and 0.7 for a metal's p."}, "notes": ["Our DFT code projects the states on free atoms' orbitals, made orthogonal by Löwdin's method, and our own script averages over energy, so counts and shares are approximate.", "A shell's centre is the mean energy of the middle 80% of its filled states, over all its element's atoms, and its marks are the means around their 10% and 90% points. Its count includes its share of the bonds, so a formally empty shell has one too.", "Energies are from the Fermi level, and states are counted down to −17 eV. A shell may have gaps between its marks, so its centre is a mean and needn't be a level. Weight in a distant band can pull a mark far out, and the centre too.", "Densities of states are of both spins, and are converged to about 5%, except beside narrow peaks and in dips. Those at the Fermi level are averaged over about 0.1 eV, so beside a steep edge they take in its tail.", "The rest of the states lies in shells that aren't named, such as most elements' outer s, or in no orbital, as between the atoms.", "These states are calculated without spin–orbit coupling, which would split Br 4p, I 5p and In 5p."], "values": {"filled_shells": {"In 5s": {"electrons_per_atom": 1.8, "centre_eV": -3.36, "lower_mark_eV": -5.6, "upper_mark_eV": -0.4}, "In 5p": {"electrons_per_atom": 1.1, "centre_eV": null, "lower_mark_eV": null, "upper_mark_eV": -1.4}, "I 5p": {"electrons_per_atom": 5.2, "centre_eV": -2.74, "lower_mark_eV": -4.8, "upper_mark_eV": -1.1}, "Br 4p": {"electrons_per_atom": 5.3, "centre_eV": -3.49, "lower_mark_eV": -5.2, "upper_mark_eV": -1.8}}, "states_at_the_fermi_level_per_eV_per_atom": 0.48, "mean_states_per_eV_per_atom_in_ranges_from_the_fermi_level": {"−1.5 to 0 eV": 0.46, "−0.3 to 0 eV": 0.46, "0 to 0.3 eV": 0.35, "0 to 1.5 eV": 0.075}, "shares_at_the_fermi_level_percent": {"In 5s": 44, "I 5p": 38, "Br 4p": 8, "In 5p": 7, "the rest": 2}, "states_at_the_fermi_level_per_eV_per_atom_of_its_element": {"In 5s": 0.48, "In 5p": 0.079, "I 5p": 0.41, "Br 4p": 0.34}}, "structure": {"cell": {"a": 15.011, "b": 4.621, "c": 11.454, "beta": 118.89}, "sites": [["In", "4i", 0.2026, 0, 0.3045], ["In", "4i", 0.4135, 0, 0.1109], ["I", "4i", 0.1979, 0, 0.8076], ["I", "4i", 0.3992, 0, 0.5885], ["Br", "2a", 0, 0, 0]], "relaxed_in": "r²SCAN+rVV10", "starting_structure": "a calculated one from the Alexandria database"}, "ground_state": {"method": "r²SCAN+rVV10", "program": "our DFT code", "energy_above_hull_meV_per_atom": 108, "magnetic_order": "none"}, "notes_on_the_results": {"notes": ["Part of In 5p lies far down, among the s bands, which pull its lower mark down to −13.2 eV, and can pull its centre too, which comes out at −4.65 eV, so neither is given as a value.", "Within 1.5 eV of the Fermi level the density of states, per eV and atom and averaged over about 0.1 eV, is highest (0.68) at −0.50 eV. It stays above half of that from −1.13 to +0.18 eV. Within 1.5 eV of the Fermi level it is lowest (0.000) at +1.10 eV."]}, "run_times": {"this_property": ["Our DFT code, r²SCAN+rVV10 single point with density of states (9 atoms, 8×8×8 k-mesh, 16×16×16 k-mesh for the density of states): 3.1 min on 16 vCPUs (Intel Xeon)."]}}